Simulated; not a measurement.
{"formula": "LaCoAl11", "space_group": "C2/m", "property": "relaxed structure and formation energy", "method": {"name": "r²SCAN", "program": "dft", "known_error": "On alloys and other crystals with few anions or none in our tests, it missed measured formation enthalpies by 0.05 eV per atom and volumes by 1.5% on average. Its competing phases and elements may have used any of our builds. Put on one zero, their energies agreed within 0.13 meV per atom in nine of ten, but about one magnetic run in fifty ended in another state."}, "notes": ["A learned potential took the relaxation's first steps, and DFT finished it. No distortion of lower symmetry was looked for, except any that an order of spins or orbitals brings, so the crystal may be unstable against one.", "The hull is built from a list of measured and predicted phases of these elements, in the same method. Most of those were relaxed by a learned potential and then loosely by DFT, which in a few left the potential's cell as it was.", "In our tests the cohesive energies of 22 transition metals missed by 0.4 eV per atom on average, and a compound carries its elements' errors in proportion.", "The states at the Fermi level are averaged over about 0.1 eV.", "A label such as Al1 counts that element's sites, in the structure's order.", "The formation energy is relative to double hcp La, ferromagnetic fcc Co (lower in r²SCAN than its usual form) and fcc Al.", "Our list of phases has no other structure of this formula, so none was compared.", "r²SCAN puts the magnetic metals Cr, Fe and Co too low in energy beside many of their compounds, so one that has been made can seem unstable, most of all where that element is among its competing phases. In our tests, the formation energies of CoSb, Co₂P, Zr₂Co, HfCo₂, FeGe, FeSi and Cr₃Si lay about 0.1 to 0.2 eV per atom above measured ones, but those of Pt's alloys with Cr or Fe (CrPt₃, FePt, FePt₃ and Fe₃Pt) lay about as far below."], "values": {"formation_energy_eV_per_atom": -0.22, "energy_above_hull_meV_per_atom": 48, "cohesive_energy_eV_per_atom": 3.93, "band_gap_eV": 0.0, "states_at_fermi_level_per_eV_per_atom": 0.41, "unenhanced_sommerfeld_coefficient_mJ_per_K2_per_mol_of_atoms": 0.96, "density_g_per_cm3": 3.76, "volume_Å3_per_atom": 16.79, "magnetic_order": "none", "dimensions_of_bonding": 3, "is_polar": false, "nearest_neighbours_Å": {"Co–Al": 2.54, "Al–Al": 2.57, "La–Al": 3.28}, "neighbours": {"La": "18 Al at 3.28 to 3.60 Å and 2 Co at 3.64 Å", "Co": "10 Al (4 at 2.54, 2 at 2.57 and 4 at 2.68 Å) and 2 La at 3.64 Å [icosahedron]", "Al1": "2 Co at 2.57 Å, 8 Al (4 at 2.63 and 4 at 2.71 Å) and 2 La at 3.60 Å [icosahedron]", "Al2": "10 Al at 2.57 to 2.97 Å and 2 La at 3.39 Å [icosahedron]", "Al3": "1 Co at 2.54 Å, 9 Al at 2.63 to 3.22 Å and 2 La at 3.31 and 3.34 Å [distorted icosahedron]", "Al4": "1 Co at 2.68 Å, 12 Al at 2.68 to 3.22 Å and 1 La at 3.28 Å"}, "lowest_mixture_of_other_formulas": [{"formula": "Co2Al9", "space_group": "P2_1/c", "share_of_atoms": 0.423, "formation_energy_eV_per_atom": -0.283, "structure_is_from": "the Materials Project"}, {"formula": "La3Al11", "space_group": "Immm", "share_of_atoms": 0.359, "formation_energy_eV_per_atom": -0.414, "structure_is_from": "the Materials Project"}, {"formula": "Al", "share_of_atoms": 0.218}], "energy_above_that_mixture_meV_per_atom": 48}, "structure": {"cell": {"a": 5.133, "b": 12.57, "c": 7.192, "beta": 109.81}, "sites": [["La", "2a", 0, 0, 0], ["Co", "2d", 0, 0.5, 0.5], ["Al", "2c", 0, 0, 0.5], ["Al", "4e", 0.25, 0.25, 0], ["Al", "8j", 0.1094, 0.3907, 0.238], ["Al", "8j", 0.1893, 0.1734, 0.3619]], "relaxed_in": "r²SCAN", "before_relaxation": {"source": "a calculated one from the Alexandria database", "space_group": "C2/m", "cell": {"a": 5.157, "b": 12.628, "c": 7.259, "beta": 108.83}, "sites": [["La", "2a", 0, 0, 0], ["Co", "2d", 0, 0.5, 0.5], ["Al", "2c", 0, 0, 0.5], ["Al", "4e", 0.25, 0.25, 0], ["Al", "8j", 0.1103, 0.3911, 0.2375], ["Al", "8j", 0.1906, 0.173, 0.3625]]}}, "notes_on_the_results": {"notes": ["No lower state came from starting with parallel or opposed spins."]}, "run_times": {"relaxation_and_ground_state": ["The learned potential PET-OMat, first guess at the structure, which DFT may not use (13 atoms): 13 s on 4 vCPUs (AMD EPYC).", "r²SCAN single point, 3 runs (13 atoms): from 9 s (192 k-points, light settings) to 16 s (48 k-points, spin-polarised) on 4 vCPUs (AMD EPYC), summing to 36 s.", "r²SCAN single point, 7 runs: from 6 s (13 atoms, 160 k-points, spin-polarised, light settings) to 19 s (26 atoms, 96 k-points, spin-polarised, light settings) on 16 vCPUs (AMD EPYC), summing to 84 s.", "r²SCAN relaxation, 2 runs (13 atoms, 5 steps): 14 s (192 k-points) and 16 s (450 k-points) on 16 vCPUs (AMD EPYC).", "r²SCAN single point with band energies (13 atoms, 240 k-points, bands at 330 k-points): 14 s on 16 vCPUs (AMD EPYC).", "Together these used 37 vCPU-minutes."]}}